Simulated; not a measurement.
{"formula": "SrScGa2Al2", "space_group": "P-3m1", "property": "plasma frequency and Fermi velocity", "method": {"name": "r²SCAN", "program": "The DFT code and BoltzTraP2 26.3.1", "known_error": "In our tests on 28 metals, its plasma frequencies missed the measured ones by 13% in the median and were mostly too high, most of all in the magnets Fe and FeSn, at 1.7 and 2.6 times the measured."}, "notes": ["BoltzTraP2 interpolated the bands from 202 irreducible k-points. The sums over the Fermi surface are at 300 K, without spin–orbit coupling. The plasma frequency is Drude's, unscreened. All electrons are taken to have one mean free path λ, which isn't calculated. Correlations that make electrons heavier are left out."], "values": {"plasma_frequency_eV": 3.84, "rms_fermi_velocity_1e5_m_per_s": 4.84, "resistivity_times_mean_free_path_1e-16_ohm_m2": 17.6, "lowest_plasma_frequency_eV": 3.69, "highest_plasma_frequency_eV": 3.91, "resistivity_times_mean_free_path_along_best_axis_1e-16_ohm_m2": 16.3, "resistivity_times_mean_free_path_along_worst_axis_1e-16_ohm_m2": 18.4}, "structure": {"cell": {"a": 4.379, "c": 7.879}, "sites": [["Sr", "1a", 0, 0, 0], ["Sc", "1b", 0, 0, 0.5], ["Ga", "2d", "1/3", "2/3", 0.2921], ["Al", "2d", "1/3", "2/3", 0.6978]], "relaxed_in": "r²SCAN", "starting_structure": "a calculated one from the Alexandria database"}, "ground_state": {"method": "r²SCAN", "program": "dft", "energy_above_hull_meV_per_atom": 101, "magnetic_order": "none"}, "notes_on_the_results": {"notes": ["The plasma frequency is 3.91 eV in the ab plane and 3.69 along c, with a root mean square of 3.84. On their own k-mesh, these sums have 0.53 states per eV and atom at the Fermi level.", "The resistivity times λ is 18.4 × 10⁻¹⁶ Ω m² in the ab plane and 16.3 along c, with a harmonic mean of 17.6."]}, "run_times": {"this_property": ["r²SCAN single point with band energies, 2 runs (6 atoms, 405 k-points): 6 s (bands at 76 k-points) and 7 s (bands at 202 k-points) on 4 vCPUs (AMD EPYC).", "r²SCAN single point with band energies (6 atoms, 405 k-points, bands at 320 k-points): 8 s on 16 vCPUs (AMD EPYC).", "BoltzTraP2, band interpolation and Boltzmann transport, 2 runs (6 atoms, 6 bands): 7 s (202 irreducible k-points) and 9 s (76 irreducible k-points) on 4 vCPUs (Intel Xeon).", "Together these used 4.1 vCPU-minutes."]}}